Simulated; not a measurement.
{"property": "binding energies and charge levels of a defect pair", "host": "wurtzite ZnO", "formula": "ZnO", "space_group": "P6_3mc", "defect": "S on a site of O next to Si on a site of Zn", "symbol": "S_O–Si_Zn", "method": "The defects' values and the gaps are calculated by DFT, and not measured. The main ones are the hybrid HSE06's, with PBE0's and r²SCAN's beside them where those were obtained. The program is the DFT code, a plane-wave PAW code, at 420 eV, with one mean-value k-point in each supercell. In every functional the cell is held at r²SCAN's lattice, and the host's sites and the distances between them are r²SCAN's. At each charge r²SCAN relaxed many starts in the small cell (sites, bonds made or broken, spins and random moves), and the best of those in the main cell. HSE06 then relaxed the best few at the charges that might be stable, with further starts where a carrier might settle on one atom. PBE0, whose gap is wider, relaxed HSE06's lowest states again. Charged cells have Kumagai and Oba's correction (Phys. Rev. B 89, 195205), by our own code, with the static permittivity. Band edges are the perfect crystal's in the same functional, a hybrid's from a coarse mesh plus r²SCAN's change to a fine one, and they aren't shifted to the measured gap. As a check of the size, r²SCAN's lowest structures were relaxed again in the large cell. There is no spin–orbit coupling, dispersion term or vibrational energy. Each run's spin is collinear and fixed. Open shells with no net spin were tried only on dangling bonds in a covalent crystal, or where some moments had turned over by themselves. Holes on separate anions were mostly tried only with parallel spins, so their net spin is undecided.", "known_error": "Against 60 measured levels of pairs, most of them in Si and none a deep one in an oxide, this method's HSE06 missed by 0.09 eV on average and by at most 0.42, so close levels or spins may be in the wrong order, and 14 of the 60 came out metastable or at or beyond a band's edge. Against 18 measured binding energies HSE06 missed by 0.21 eV on average and by at most 0.74, nearly always binding too strongly. Other functionals' values weren't checked against measurements. Levels in wide-gap oxides and nitrides are probably less sure, since they move with the share of exact exchange. The large cell moved about 95% of r²SCAN's levels and bindings by 0.09 eV or less, though it tends to move a layered host's further. Searching 61 defects again, with three times the random moves, found a lower state in HSE06 for 5 of them, by 0.2 to 0.5 eV, and at 7 of 183 stable charges.", "definitions": "The two parts are nearest neighbours of their kinds of site, and an interstitial lies beside its partner or on an atom beside it. A binding energy is the separate parts' energy less the pair's, so it's positive where they attract. At a fixed charge the parts share it in the cheapest way that their counted states allow, which may leave a hole (h⁺) or an electron (e⁻) to the crystal. At a given Fermi level each has its own stable charge, and electrons come and go at that level. A neutral defect is the lowest of its neutral state and its charged ones with their carriers given to the crystal, at the band's edge or self-trapped. Each charge has the lowest sites, shape and spin that were found for it, so a level may join states on unlike sites. Levels are thermodynamic. Stable charges, structures and unlabelled values are HSE06's. A level at or just beyond an edge is of a localised state, and may lie inside the real gap, above all where HSE06's is too narrow. Another functional's values are for the same charges, from its own valence band, and may lie outside its own gap. They're left out where no such state was obtained in it, or its lowest isn't counted. A state isn't counted if a carrier has over 30% of its weight spread on the far half of the atoms, so shallow, hydrogen-like levels are missing, and such a donor or acceptor shows as charged across the gap. Nor is one in which the host breaks down at an extreme charge, by joining its anions with more holes than the parts bring or by further atoms leaving their sites, though most that have a milder charge's shape do count, as do most pairs with v_O at +2. Such states weren't searched in full. A state's energy is its cell's less the perfect cell's, with its electrons exchanged at the valence band's top and no reservoir for its atoms. Its nearest atoms are in Å from its middle. An atom's moment is the spin in its share of the cell, which can be a neighbour's dangling bond's. A small v is a vacancy.", "notes_with_values_in_HSE06_unless_they_name_another_method": ["Some of these results are doubtful; see the notes after them."], "band_gap_eV": {"HSE06": 2.53, "PBE0": 3.21, "r2SCAN": 1.24}, "binding_energies": {"at_fixed_charge": [{"reaction": "S_O(0) + Si_Zn(+2) → S_O–Si_Zn(+2)", "binding_eV": {"HSE06": -0.64, "PBE0": -0.64, "r2SCAN": -0.66, "r2SCAN_in_the_large_cell": -0.67}}], "by_fermi_level_in_HSE06": [{"fermi_level": "the valence band's top", "reaction": "S_O(+2) + Si_Zn(+2) + 2 e⁻ → S_O–Si_Zn(+2)", "binding_eV": {"HSE06": -0.81}}, {"fermi_level": "mid-gap", "reaction": "S_O(0) + Si_Zn(+2) → S_O–Si_Zn(+2)", "binding_eV": {"HSE06": -0.64}}, {"fermi_level": "the conduction band's bottom", "reaction": "S_O(0) + Si_Zn(+2) → S_O–Si_Zn(+2)", "binding_eV": {"HSE06": -0.64}}], "between_neutral_defects_in_HSE06": {"binding_eV": {"HSE06": -0.64}, "with_their_carriers_in_the_crystal": ["S_O–Si_Zn(+2)", "Si_Zn(+2)"]}, "further_apart_in_r2SCAN": {"charge": 2, "about": "Some pairings beyond nearest neighbours, on the nearest pair's kinds of site, each relaxed once at its spin, with no search. A negative energy means that it's bound more strongly.", "pairings": [{"sites_apart_Å": 3.23, "energy_above_the_nearest_pair_eV": {"r2SCAN": -0.42}}, {"sites_apart_Å": 3.79, "energy_above_the_nearest_pair_eV": {"r2SCAN": -0.65}}, {"sites_apart_Å": 3.79, "energy_above_the_nearest_pair_eV": {"r2SCAN": -0.62}}, {"sites_apart_Å": 3.79, "energy_above_the_nearest_pair_eV": {"r2SCAN": -0.58}}, {"sites_apart_Å": 4.57, "energy_above_the_nearest_pair_eV": {"r2SCAN": -0.73}}, {"sites_apart_Å": 4.57, "energy_above_the_nearest_pair_eV": {"r2SCAN": -0.71}}]}}, "stable_charges_in_HSE06": [2], "charge_transition_levels": [], "parts_alone": {"S_O": {"stable_charges_in_HSE06": [2, 0], "charge_transition_levels": [{"transition": "(+2/0)", "above_valence_band_eV": {"HSE06": 0.08, "PBE0": 0.45}, "below_conduction_band_in_HSE06_eV": 2.45}], "levels_of_metastable_charges_between": [{"transition": "(+2/+1)", "above_valence_band_eV": {"HSE06": 0.19, "PBE0": 0.58}, "below_conduction_band_in_HSE06_eV": 2.34}]}, "Si_Zn": {"stable_charges_in_HSE06": [2], "charge_transition_levels": []}}, "states": [{"method": "HSE06", "charge": 2, "stable_for_fermi_levels_eV": [0.0, 2.53], "net_spin_μB": 0, "structure": "One Si lies on a 4-fold site of Zn, with 3 O at 1.64 to 1.65 Å and 1 S at 2.11 Å. One S lies on a 4-fold site of O, with 1 Si at 2.11 Å and 3 Zn at 2.31 to 2.33 Å. Those two atoms are 2.11 Å apart.", "energy_eV": {"HSE06": 2340.522}, "of_which_Kumagai_Oba_correction_eV": 0.846, "nearest_atoms": ["Si 0.86 0.50 0.35", "S -0.86 -0.50 -0.35", "O 2.15 -0.34 -0.23", "O 0.78 2.03 -0.23", "O 0.77 0.45 1.99", "Zn -0.93 -2.69 0.37", "Zn -2.79 0.53 0.38", "Zn -0.94 -0.55 -2.68"], "next_state_found": {"method": "HSE06", "higher_by_eV": {"HSE06": 0.06}, "net_spin_μB": 0, "structure": "One S lies on a 4-fold site of O, with 1 Si at 2.11 Å and 3 Zn at 2.30 Å. One Si lies on a 4-fold site of Zn, with 3 O at 1.64 to 1.65 Å and 1 S at 2.11 Å. Those two atoms are 2.11 Å apart."}}], "search": {"charges_tried": [0, 1, 2, 3, 4], "r2SCAN_relaxations_in_the_small_cell": 161, "r2SCAN_relaxations_in_the_main_cell": 6, "HSE06_relaxations": 2}, "host_crystal": {"lattice": "relaxed in r²SCAN", "primitive_cell_Å": ["3.2351 0.0000 0.0000", "-1.6176 2.8017 0.0000", "0.0000 0.0000 5.2112"], "atoms_Å": ["Zn 0.0000 1.8678 5.2096", "Zn 1.6176 0.9339 2.6040", "O 0.0000 1.8678 1.9767", "O 1.6176 0.9339 4.5823"], "static_permittivity_in_r2SCAN_xx_yy_zz": [8.8, 8.8, 9.7], "supercells": {"small": {"atoms": 72, "nearest_image_Å": 10}, "main": {"atoms": 140, "nearest_image_Å": 12.4, "matrix": [[2, 4, -1], [1, -3, -1], [-4, -3, -1]], "k_point": [0.23, -0.23, 0.25]}, "large": {"atoms": 280, "nearest_image_Å": 16}}}, "notes_on_the_results": {"notes_with_values_in_HSE06_unless_they_name_another_method": ["S_O(+2) has more of the host's atoms off their sites than at 0, so its further carriers may be held by the rearranged host as much as by the defect."]}, "run_times": ["search of many r²SCAN relaxations, four at a time, in the small cell, 8 runs (72 atoms): 346 to 823 s each on 16 vCPUs (AMD EPYC).", "r²SCAN relaxation, in the main cell, 14 runs: 40 to 114 s each on 8 vCPUs (AMD EPYC).", "HSE06 band edges, in the primitive cell (4 atoms): 8 s on 32 vCPUs (AMD EPYC).", "r²SCAN band edges, in the primitive cell, 2 runs (4 atoms): 5 to 10 s each on 32 vCPUs (AMD EPYC).", "HSE06 relaxation, in the main cell, 3 runs: 5 to 6 s each on one H100.", "r²SCAN relaxation, in the large cell: 57 s on 32 vCPUs (AMD EPYC).", "r²SCAN relaxation, in the large cell: 5 s on one H100.", "PBE0 relaxation, in the main cell, 2 runs: 5 to 6 s each on one H100.", "PBE0 band edges, in the primitive cell (4 atoms): 7 s on 32 vCPUs (AMD EPYC)."]}